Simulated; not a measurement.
{"formula": "WMoO6", "space_group": "R3m", "property": "thermal expansion", "method": {"name": "harmonic phonons by finite displacements in r²SCAN", "program": "Our DFT code for the forces and phonopy 4.13 for the interpolation, with our own scripts for the force constants and sums", "known_error": "In our tests of r²SCAN, 11 of 136 crystals with a measured structure had an imaginary mode, and in 7 crystals whose lowest mode was at 20i to 73i cm⁻¹, VASP's lay within 9 cm⁻¹ of it."}, "notes": ["The values leave out spin–orbit coupling.", "The remaining notes are on the crystal's structure and ground state.", "The gap in r²SCAN is typically 20 to 30% too narrow, by our tests."], "caution": "Some of these results are doubtful; see the notes after them.", "values": {"mean_linear_expansion_at_300_K_1e-6_per_K": null}, "structure": {"cell": {"a": 5.403, "c": 13.37}, "sites": [["W", "3a", 0, 0, 0], ["Mo", "3a", 0, 0, 0.4995], ["O", "9b", 0.1656, 0.8344, 0.6045], ["O", "9b", 0.1663, 0.8337, 0.1048]], "relaxed_in": "r²SCAN", "starting_structure": "a calculated one from the Alexandria database"}, "ground_state": {"method": "r²SCAN", "program": "our DFT code", "energy_above_hull_meV_per_atom": 23, "magnetic_order": "none"}, "notes_on_the_results": {"notes": ["No expansion was calculated, since the quasi-harmonic approximation needs every phonon to be real.", "There are imaginary modes at 2 of the 4 wavevectors that were calculated. The lowest calculated mode is 50i cm⁻¹ at Γ. It has 100% of its kinetic energy on O, and moves the atoms mostly perpendicular to c. O moves furthest. So the crystal would distort at 0 K, unless zero-point motion prevents it. Heat can make such a structure stable, which harmonic phonons can't show.", "The remaining notes are on the crystal's structure and ground state.", "Another structure of this formula, one from our own calculations in space group Pmn2_1, lies 19 meV per atom below the crystal."]}, "run_times": {"this_property": ["Our DFT code, r²SCAN single point, 13 runs (8 atoms, 6×6×6 k-mesh): 8 to 24 s each on 4 vCPUs (AMD EPYC), summing to 4.1 min.", "Our DFT code, r²SCAN single point, 34 runs (16 atoms, 108 k-points): 8 to 19 s each on 16 vCPUs (AMD EPYC), summing to 7.1 min.", "Our DFT code, r²SCAN DFPT permittivity and Born charges with their ground state (8 atoms, 5×5×5 k-mesh, further k-points of its own for the field's response): 25 s on 4 vCPUs (AMD EPYC).", "phonopy, phonon spectrum and thermal properties from given force constants (8 atoms): 3 s on 4 vCPUs (AMD EPYC).", "phonopy, phonon density of states from given force constants (8 atoms): 3 s on 4 vCPUs (AMD EPYC).", "Together these used 2.2 vCPU-hours."]}}